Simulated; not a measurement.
{"formula": "SiPN3", "space_group": "Cc", "property": "phonon spectrum", "method": {"name": "harmonic phonons by finite displacements in r²SCAN", "program": "The DFT code for the forces and phonopy 4.13 for the interpolation, with our own scripts for the force constants and sums", "known_error": "In our tests of r²SCAN on insulators without moments, the highest optical frequency at Γ, without any longitudinal shift, was typically 1.3% from the measured one (91 crystals) and the entropy at 298 K 1.2% (62), with nine in ten within about 6 and 4%, but one soft polar mode was 30% too low."}, "notes": ["The force constants are from frozen waves at 6 distinct wavevectors, on a superlattice that is at least 10 Å across.", "The LO–TO splitting is from Born charges and ε∞ found by perturbation theory with r²SCAN.", "The optical frequencies at Γ are without the shift of the longitudinal modes.", "The sums over the modes are given whether or not the crystal survives to each temperature, and leave out anharmonicity and thermal expansion.", "An instability between the calculated wavevectors could be missed, as could a weak one to a uniform strain.", "The Debye temperature is that of a Debye spectrum with the same mean frequency, and can lie far from the usual one, which rests on the sound waves.", "The dispersion's lines are in the reciprocal axes of the conventional cell, and run from Γ up to the wave that doubles the primitive cell. A point with * is interpolated, which is least sure for the lowest branches, and can make a real mode imaginary. At ζ = 0 the longitudinal modes have their shift for that direction.", "Wavevectors q are in the reciprocal axes of the conventional cell. After ≡ comes the shortest equivalent one.", "The remaining notes are on the crystal's structure and ground state.", "The gap in r²SCAN is typically 20 to 30% too narrow, by our tests."], "caution": "The crystal's structure or ground state is in some doubt; see the notes after the results.", "values": {"has_imaginary_modes": false, "highest_frequency_cm-1": 1487, "optical_frequencies_at_gamma_cm-1": [179, 182, 196, 197, 234, 237, 240, 250, 271, 292, 337, 338, 343, 346, 364, 399, 430, 432, 437, 453, 458, 469, 501, 508, 517, 517, 541, 545, 607, 637, 688, 692, 706, 766, 789, 804, 816, 829, 854, 855, 867, 871, 884, 899, 911, 924, 988, 993, 995, 997, 1000, 1051, 1054, 1327, 1331, 1332, 1333], "highest_longitudinal_frequency_at_gamma_cm-1": 1487, "frequencies_at_zone_boundary_cm-1": {"q = (1, 0, 0) ≡ (0, 1, 0)": [87, 122, 234, 236, 246, 248, 255, 273, 286, 300, 305, 313, 315, 339, 353, 361, 361, 370, 406, 410, 416, 426, 439, 458, 466, 474, 480, 491, 498, 553, 560, 606, 611, 689, 694, 702, 753, 754, 763, 766, 796, 851, 852, 872, 882, 896, 912, 917, 927, 969, 982, 983, 1034, 1058, 1062, 1094, 1329, 1376, 1383, 1478], "q = (0, 0, 1/2)": [90, 90, 118, 118, 176, 176, 234, 234, 246, 246, 258, 258, 288, 288, 353, 353, 380, 380, 385, 385, 426, 426, 458, 458, 474, 474, 520, 520, 536, 536, 630, 630, 655, 655, 668, 668, 794, 794, 819, 819, 846, 846, 866, 866, 883, 883, 905, 905, 990, 990, 994, 994, 1016, 1016, 1085, 1085, 1329, 1329, 1333, 1333], "q = (1/2, 1/2, 0)": [135, 176, 178, 208, 210, 246, 251, 261, 287, 308, 314, 325, 333, 346, 354, 358, 374, 374, 393, 403, 422, 430, 437, 443, 453, 463, 467, 473, 519, 563, 567, 589, 649, 651, 665, 666, 763, 772, 799, 809, 825, 836, 874, 880, 900, 903, 928, 934, 962, 976, 995, 1003, 1015, 1027, 1057, 1084, 1344, 1349, 1352, 1389], "q = (1/2, 1/2, 1/2)": [148, 158, 191, 197, 212, 226, 237, 254, 292, 301, 307, 317, 331, 335, 350, 361, 394, 401, 407, 418, 426, 428, 431, 439, 458, 461, 471, 479, 526, 537, 573, 590, 644, 651, 660, 660, 779, 784, 788, 803, 813, 853, 864, 888, 897, 908, 918, 937, 960, 970, 997, 1000, 1018, 1028, 1058, 1086, 1340, 1346, 1373, 1376], "q = (1, 0, 1/2) ≡ (0, 1, 1/2)": [152, 152, 233, 233, 255, 255, 266, 266, 291, 291, 301, 301, 313, 313, 333, 333, 383, 383, 407, 407, 424, 424, 450, 450, 463, 463, 473, 473, 506, 506, 646, 646, 657, 657, 660, 660, 756, 756, 761, 761, 832, 832, 865, 865, 899, 899, 909, 909, 943, 943, 981, 981, 1042, 1042, 1082, 1082, 1341, 1341, 1440, 1440]}, "dispersion_cm-1": {"(ζ, 0, 0)": {"ζ = 0": [0, 0, 0, 179, 182, 196, 197, 235, 237, 240, 253, 271, 292, 337, 338, 343, 346, 370, 399, 430, 432, 437, 458, 469, 494, 501, 509, 517, 517, 541, 545, 607, 637, 690, 692, 707, 767, 798, 804, 816, 829, 854, 862, 867, 872, 884, 911, 923, 976, 993, 995, 997, 997, 1051, 1054, 1112, 1328, 1331, 1332, 1333], "ζ = 1/2*": [153, 201, 223, 232, 235, 236, 245, 257, 263, 276, 281, 311, 321, 337, 351, 357, 357, 367, 384, 400, 433, 436, 438, 450, 461, 471, 494, 496, 503, 553, 589, 592, 626, 630, 656, 669, 750, 802, 805, 812, 831, 837, 874, 877, 902, 903, 924, 937, 963, 981, 985, 998, 1021, 1050, 1059, 1084, 1324, 1346, 1349, 1389], "ζ = 1": [87, 122, 234, 236, 246, 248, 255, 273, 286, 300, 305, 313, 315, 339, 353, 361, 361, 370, 406, 410, 416, 426, 439, 458, 466, 474, 480, 491, 498, 553, 560, 606, 611, 689, 694, 702, 753, 754, 763, 766, 796, 851, 852, 872, 882, 896, 912, 917, 927, 969, 982, 983, 1034, 1058, 1062, 1094, 1329, 1376, 1383, 1478]}, "(0, ζ, 0)": {"ζ = 0": [0, 0, 0, 179, 182, 196, 197, 235, 237, 240, 250, 271, 292, 337, 338, 343, 346, 364, 399, 430, 432, 437, 453, 458, 469, 501, 508, 517, 531, 541, 573, 607, 638, 688, 692, 706, 766, 789, 811, 817, 829, 854, 855, 871, 883, 899, 902, 911, 924, 988, 995, 996, 1000, 1040, 1051, 1061, 1327, 1332, 1332, 1487], "ζ = 1/2*": [79, 86, 180, 182, 206, 209, 229, 231, 268, 301, 302, 304, 330, 336, 337, 352, 358, 365, 383, 418, 431, 436, 443, 451, 464, 466, 478, 495, 546, 557, 565, 610, 622, 692, 696, 704, 755, 771, 781, 790, 800, 851, 856, 873, 880, 896, 910, 915, 928, 976, 986, 993, 1020, 1048, 1052, 1078, 1331, 1358, 1364, 1482], "ζ = 1": [87, 122, 234, 236, 246, 248, 255, 273, 286, 300, 305, 313, 315, 339, 353, 361, 361, 370, 406, 410, 416, 426, 439, 458, 466, 474, 480, 491, 498, 553, 560, 606, 611, 689, 694, 702, 753, 754, 763, 766, 796, 851, 852, 872, 882, 896, 912, 917, 927, 969, 982, 983, 1034, 1058, 1062, 1094, 1329, 1376, 1383, 1478]}, "(0, 0, ζ)": {"ζ = 0": [0, 0, 0, 180, 182, 196, 197, 235, 237, 240, 250, 275, 292, 337, 338, 343, 346, 364, 421, 430, 432, 437, 453, 458, 469, 504, 509, 517, 532, 541, 545, 607, 637, 690, 692, 706, 766, 804, 816, 821, 840, 854, 861, 867, 882, 884, 902, 911, 987, 992, 993, 997, 1000, 1051, 1054, 1097, 1327, 1331, 1332, 1333], "ζ = 1/4*": [45, 62, 97, 136, 164, 210, 221, 229, 240, 243, 250, 276, 282, 321, 346, 351, 352, 363, 412, 417, 422, 437, 450, 455, 471, 490, 517, 518, 533, 536, 579, 623, 647, 674, 683, 689, 779, 802, 817, 821, 842, 852, 863, 867, 882, 884, 902, 909, 988, 992, 992, 996, 1005, 1033, 1071, 1094, 1328, 1330, 1332, 1333], "ζ = 1/2": [90, 90, 118, 118, 176, 176, 234, 234, 246, 246, 258, 258, 288, 288, 353, 353, 380, 380, 385, 385, 426, 426, 458, 458, 474, 474, 520, 520, 536, 536, 630, 630, 655, 655, 668, 668, 794, 794, 819, 819, 846, 846, 866, 866, 883, 883, 905, 905, 990, 990, 994, 994, 1016, 1016, 1085, 1085, 1329, 1329, 1333, 1333]}}, "density_of_states": {"bin_width_cm-1": 100, "percent_of_modes": [1, 5, 12, 13, 15, 6, 8, 5, 10, 11, 7, 0, 0, 6, 1]}, "mean_frequency_cm-1": 632, "mean_frequency_by_element_cm-1": {"Si": 547, "P": 579, "N": 679}, "debye_temperature_of_the_mean_frequency_K": 1213, "widest_gap_cm-1": 208, "branch_groups": [{"branches": 36, "range_cm-1": [0, 707], "kinetic_energy_percent": {"N": 52, "Si": 25, "P": 24}}, {"branches": 20, "range_cm-1": [738, 1116], "kinetic_energy_percent": {"N": 71, "P": 15, "Si": 15}}, {"branches": 4, "range_cm-1": [1324, 1487], "kinetic_energy_percent": {"N": 81, "P": 14}}], "zero_point_energy_meV_per_atom": 117.6, "vibrational_free_energy_meV_per_atom": {"50 K": 118, "100 K": 117, "200 K": 114, "298 K": 107, "600 K": 58, "1000 K": -55}, "vibrational_entropy_J_per_K_mol_atoms": {"50 K": 0.2, "100 K": 1.2, "200 K": 5.1, "298 K": 9.5, "600 K": 21.3, "1000 K": 32.4}, "isochoric_heat_capacity_J_per_K_mol_atoms": {"50 K": 0.5, "100 K": 3.0, "200 K": 8.8, "298 K": 13.2, "600 K": 20.2, "1000 K": 22.9}, "isochoric_specific_heat_at_298_K_J_per_g_K": 0.652, "mean_on_site_force_constant_N_per_m": {"Si": 613, "P": 778, "N": 487}, "rms_displacement_along_one_axis_at_298_K_Å": {"Si": 0.053, "P": 0.051, "N": 0.067}, "rms_displacement_along_one_axis_at_0_K_Å": {"Si": 0.039, "P": 0.037, "N": 0.051}, "rms_displacement_by_axis_at_298_K_Å": {"Si": {"a": 0.054, "b": 0.055, "c": 0.051}, "P": {"a": 0.052, "b": 0.053, "c": 0.05}, "N": {"a": 0.069, "b": 0.066, "c": 0.067}}}, "structure": {"cell": {"a": 5.249, "b": 9.133, "c": 9.361, "beta": 90.18}, "sites": [["Si", "4a", 0, 0.1593, 0], ["Si", "4a", 0.1761, 0.3388, 0.2485], ["P", "4a", 0.0059, 0.1713, 0.4949], ["P", "4a", 0.1845, 0.331, 0.7462], ["N", "4a", 0.0749, 0.011, 0.4651], ["N", "4a", 0.1056, 0.4897, 0.7161], ["N", "4a", 0.2097, 0.2894, 0.4254], ["N", "4a", 0.222, 0.279, 0.919], ["N", "4a", 0.4612, 0.2844, 0.6749], ["N", "4a", 0.4698, 0.2848, 0.1693]], "relaxed_in": "r²SCAN", "starting_structure": "a calculated one from the Alexandria database"}, "ground_state": {"method": "r²SCAN", "program": "dft", "energy_above_hull_meV_per_atom": 17, "magnetic_order": "none"}, "notes_on_the_results": {"notes": ["The zone's boundary is listed only where a wave doubles the cell. The softest mode there has 47% of its kinetic energy on N, 28% on P and 26% on Si, and moves the atoms mostly along a. N moves furthest.", "The remaining notes are on the crystal's structure and ground state.", "Another structure of this formula, one from the Materials Project in space group P2_1, lies 8 meV per atom below the crystal."]}, "run_times": {"this_property": ["r²SCAN single point, 61 runs (20 atoms, 64 k-points): 8 to 25 s each on 4 vCPUs (AMD EPYC), summing to 17 min.", "r²SCAN single point, 210 runs (40 atoms, 32 k-points): 9 to 18 s each on 16 vCPUs (AMD EPYC), summing to 43 min.", "r²SCAN DFPT permittivity and Born charges with their ground state (20 atoms, 48 k-points, further k-points of its own for the field's response): 14 s on 16 vCPUs (AMD EPYC).", "phonopy, phonon spectrum and thermal properties from given force constants (20 atoms): 11 s on 4 vCPUs (AMD EPYC).", "phonopy, phonon density of states from given force constants (20 atoms): 5 s on 4 vCPUs (AMD EPYC).", "phonopy, phonon dispersion from given force constants (20 atoms): 1 s on 4 vCPUs (AMD EPYC).", "Together these used 13 vCPU-hours."]}}